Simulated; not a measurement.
{"formula": "Zr6MnAl2", "space_group": "P-62m", "property": "Bader charges", "method": {"name": "r²SCAN, with Bader's analysis of the density", "program": "our DFT code", "known_error": "In our tests on over 100 crystals, our DFT code's and VASP's mean charges of an element differed by 0.01 e in the median, and by about 0.3 e at most, in perchlorates, where our DFT code's match a calculation with all the electrons."}, "notes": ["Sites are numbered by element in the order of the structure's list, and are given only where an element's atoms differ by 0.05 e or more.", "A Bader charge is not an oxidation state: in a salt it's usually smaller, and in an alloy it also counts how the atoms share the space.", "Our own script averages the atoms' charges, and gives any maximum of the density on a bond between two like atoms of a non-metal or metalloid to those atoms.", "Electrons between the atoms, as in an electride, count as an atom's unless the density has a maximum there.", "The remaining notes are on the crystal's structure and ground state.", "r²SCAN can give a metal moments that are too large, or that the real one lacks, and can choose the wrong order."], "values": {"mean_charges_e": {"Zr": 0.8, "Mn": -1.83, "Al": -1.47}, "charges_of_unlike_sites_e": {"Zr1": 0.85, "Zr2": 0.74}, "mean_basin_volumes_Å3": {"Zr": 18.8, "Mn": 22.6, "Al": 25.3}}, "structure": {"cell": {"a": 7.978, "c": 3.378}, "sites": [["Zr", "3f", 0.3894, 0, 0], ["Zr", "3g", 0.7377, 0, 0.5], ["Mn", "1a", 0, 0, 0], ["Al", "2d", "1/3", "2/3", 0.5]], "relaxed_in": "r²SCAN", "starting_structure": "a calculated one from the Alexandria database"}, "ground_state": {"method": "r²SCAN", "program": "our DFT code", "energy_above_hull_meV_per_atom": 60, "magnetic_order": "antiferromagnetic"}, "run_times": {"this_property": ["Our DFT code, r²SCAN single point with Bader charges (18 atoms, 512 k-points, spin-polarised): 98 s on 16 vCPUs (AMD EPYC)."]}}